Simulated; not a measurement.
{"formula": "BaMgBiF", "space_group": "P4/nmm", "property": "point defect", "of": {"defect": "Nd on Ba's site"}, "method": {"name": "r²SCAN+rVV10 supercell at one k-point, searched from several starting structures in PBEsol, corrected for its size, and set against HSE06's band edges, with the 4f electrons of Nd held in the core, as many as Nd³⁺ has", "program": "VASP 6.6.1, with our DFT code for the band edges and the permittivity, and pydefect 0.10.1 for the correction", "known_error": "This sort of defect wasn't checked systematically, but donors' levels deeper than 0.1 eV were 0.4 eV from measured ones on average, and anion vacancies' 0.6 eV; any level at which the 4f shell of Nd gains or loses an electron is missing, and so is any charge that needs one; formation energies were 0.5 eV off for Schottky and Frenkel pairs, nearly all in halides, and a like calculation of neutral oxygen vacancies was 0.8 eV off."}, "notes": ["Charges from +1 to −1 were calculated, in a supercell of 48 atoms whose images lie 10.4 Å apart. There, at one mean-value k-point, away from Γ, VASP relaxed eight defect structures with PBEsol, and then, with r²SCAN+rVV10, the best at each charge that the defect held. A relaxation stops, often at its first step in the second functional, once it is predicted to gain under 4 meV more in the first or 8 meV in the second, and that gain is counted. One that runs out of steps may have up to 50 meV left. The size correction (after Kumagai and Oba) uses a static permittivity of 14.4 to 15.7 by axis.", "Only the nearest neighbours are listed, so longer bonds may be left out.", "The remaining notes are on the crystal's structure and ground state.", "Without spin–orbit coupling, the gap in r²SCAN+rVV10 of a compound of Pb, Bi or Po can be far wider than the real one, as it is in PbTe and Bi₂Te₃.", "With spin–orbit coupling a gap in r²SCAN+rVV10 is usually too narrow, so it needn't be nearer the real one than the gap without."], "caution": "Some of these results are doubtful; see the notes after them.", "values": {"host_band_gap_eV": 1.5, "stable_charges": [1, 0], "transition_levels": [{"charges": "+1/0", "above_valence_band_eV": 1.48, "below_conduction_band_eV": 0.02, "kind": "shallow donor"}], "formation_energy_with_fermi_level_at_valence_band_top_eV": {"+1": -0.32, "0": 1.16}, "formation_energy_with_fermi_level_in_mid_gap_eV": 0.43, "growth_for_these_energies": {"favours_the_defect": "most", "chemical_potentials_from_elements_at_0_K_eV": {"Nd": -1.0, "Ba": -1.25}, "in_equilibrium_with": ["elemental Mg", "solid NdBi from the Materials Project", "solid MgF₂ from the Materials Project"]}}, "structure": {"origin_choice": 2, "cell": {"a": 4.656, "c": 9.748}, "sites": [["Ba", "2c", 0.25, 0.25, 0.3655], ["Mg", "2a", 0.75, 0.25, 0], ["Bi", "2c", 0.25, 0.25, 0.8156], ["F", "2b", 0.75, 0.25, 0.5]], "relaxed_in": "r²SCAN+rVV10", "starting_structure": "a calculated one, made by putting other elements into a structure from the Materials Project or the Crystallography Open Database and relaxing it with the learned potential PET-OMat"}, "ground_state": {"method": "r²SCAN+rVV10", "program": "our DFT code", "energy_above_hull_meV_per_atom": 0, "magnetic_order": "none"}, "notes_on_the_results": {"notes": ["Aligned by the mean electrostatic potential, HSE06's valence-band top lies 0.17 eV below r²SCAN+rVV10's, and its conduction-band bottom 0.04 eV above r²SCAN+rVV10's, whose gap is 1.29 eV with the supercell's settings. These values leave out spin–orbit coupling, which narrows the ground state's gap by 0.56 eV. Unless it is said below, a deep level stays put while those edges move, so its depth changes by that edge's shift.", "The level (+1/0) is shallow: no deeper state of its electron was found by a search that began in PBEsol, and a hydrogen-like model with a calculated band mass of 0.35 free-electron masses binds it by roughly 0.022 eV.", "At a charge of +1, it has 4 F at 2.34 Å and 4 Bi at 3.66 to 3.69 Å, where Ba had 4 F at 2.67 Å and 4 Bi at 3.74 Å.", "The 4f electrons of Nd are held in the core, so any band edge, level or trapping that they would bring is left out. At a charge of −1 the extra electrons spread widely from each of the search's usual starting structures that settled in PBEsol, whose conduction band lies too low. So three distorted starting structures were relaxed again at a k-point where that band lies 0.41 eV higher. None gave a settled structure with those electrons localised in the gap. A DX centre isn't ruled out.", "With the Fermi level at the valence-band top, the formation energy is 3.20 eV at a charge of −1. By these runs that charge is never stable, and in a larger cell the defect may not keep it.", "F₂ is taken as no richer than at 1000 K and 1 bar, and all else is at 0 K. With the Fermi level less than 0.32 eV above the valence-band top its energy is below zero, so it would form until it had pushed the Fermi level back."]}, "run_times": {"this_property": ["Our DFT code, r²SCAN single point, 2 runs (8 atoms): 9 s (75 k-points) and 16 s (192 k-points) on 4 vCPUs (AMD EPYC).", "Our DFT code, r²SCAN single point with band energies, 2 runs (8 atoms, 75 k-points): 7 s (bands at 3 k-points) and 25 s (bands at 58 k-points) on 4 vCPUs (AMD EPYC).", "Our DFT code, HSE06 single point (8 atoms, 64 k-points): 24 s on 16 vCPUs (AMD EPYC).", "Our DFT code, r²SCAN single point with band energies (8 atoms, 147 k-points, bands at 4 k-points): 11 s on 4 vCPUs (AMD EPYC).", "Our DFT code, r²SCAN DFPT Γ-point phonons, permittivity and Born charges with their ground state (8 atoms, 100 k-points, 500-point k-mesh for the density and further k-points of its own for the field's response): 59 s on 16 vCPUs (AMD EPYC).", "pydefect, finite-size charge corrections, 9 runs: 2 to 3 s each on 4 vCPUs (Intel Xeon), summing to 19 s.", "Its runs, timed or not, include those on the perfect crystal, and any on an element, but not those behind its hull of competing phases."]}}